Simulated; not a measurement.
{"formula": "BiMnVO5", "space_group": "P-1", "property": "band gap", "method": {"name": "HSE06, without phonons or spin–orbit coupling, but for the values that name the coupling", "program": "dft", "known_error": "In our tests on 44 magnetic insulators of 3d metals, HSE06 missed the measured gap, mostly an edge of absorption, by 0.7 eV on average, and was usually too wide."}, "notes": ["Whether the gap is direct is judged in the zone of the magnetic cell, which is twice as large as the crystal's primitive cell and folds its bands.", "That is with the moments along c, and is only an estimate, since a magnet's band edges may be other states in the two methods.", "The remaining notes are on the crystal's structure and ground state.", "r²SCAN+U can choose the wrong magnetic order, or give one to a crystal that really has none."], "caution": "The crystal's structure or ground state is in some doubt; see the notes after the results.", "values": {"band_gap_eV": 2.27, "gap_type": "direct", "least_direct_gap_eV": 2.27, "band_gap_with_spin_orbit_eV": 2.18, "sizes_of_the_largest_moments_within_atomic_spheres_μB": {"Mn": 4.05}}, "measured": ["Measured: band gap 1.8 eV (powder, diffuse reflectance)."], "structure": {"cell": {"a": 5.806, "b": 6.078, "c": 7.246, "alpha": 107.65, "beta": 100.42, "gamma": 108.58}, "sites": [["Bi", "2i", 0.3047, 0.7054, 0.2455], ["Mn", "1a", 0, 0, 0], ["Mn", "1b", 0, 0, 0.5], ["V", "2i", 0.3159, 0.6629, 0.73], ["O", "2i", 0.056, 0.6416, 0.8271], ["O", "2i", 0.072, 0.8959, 0.2351], ["O", "2i", 0.2798, 0.3748, 0.5847], ["O", "2i", 0.3275, 0.8502, 0.5774], ["O", "2i", 0.4162, 0.2194, 0.0751]], "relaxed_in": "r²SCAN+U (U = 1.7 eV on Mn and 1 eV on V)", "starting_structure": "a calculated one from the Alexandria database"}, "ground_state": {"method": "r²SCAN+U", "program": "dft", "energy_above_hull_meV_per_atom": 34, "band_gap_eV": 1.42, "band_gap_with_spin_orbit_eV": 1.33, "magnetic_order": "antiferromagnetic"}, "notes_on_the_results": {"notes": ["The gap with spin–orbit coupling is HSE06's, less the 0.09 eV that the coupling takes from the gap in r²SCAN+U on this structure.", "The remaining notes are on the crystal's structure and ground state.", "The crystal's relaxation began in space group C2/c with 16 atoms in the primitive cell, and didn't keep that symmetry.", "The crystal lies 34 meV per atom above another structure of this formula, one from the Materials Project in space group P-1 too but with its atoms arranged differently."]}, "run_times": {"this_property": ["HSE06 single point with band energies (32 atoms, 18 k-points, bands at 9 k-points, spin-polarised): 75 s on 16 vCPUs (AMD EPYC)."]}}